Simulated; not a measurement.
{"formula": "BaThS3", "space_group": "Pnma", "property": "orbital make-up of the electronic states", "method": {"name": "r²SCAN+rVV10, with Löwdin's projections of the states", "program": "our DFT code", "known_error": "In our tests on 61 crystals, our DFT code and VASP agreed within 0.05 eV on a centre and 1 point on a share nine times in ten, but another choice of orbitals often changes a share by 10 to 60% of itself, and typically moves a centre by 0.1 eV, or by 0.3 for an early metal's d and 0.7 for a metal's p."}, "notes": ["Our DFT code projects the states on free atoms' orbitals, made orthogonal by Löwdin's method, and our own script averages over energy, so counts and shares are approximate.", "A shell's centre is the mean energy of the middle 80% of its filled states, over all its element's atoms, and its marks are the means around their 10% and 90% points. Its count includes its share of the bonds, so a formally empty shell has one too.", "Energies are from the valence-band top, and states are counted down to −12 eV, or −17 for Ba 5p, Th 6d and S 3p. A shell may have gaps between its marks, so its centre is a mean and needn't be a level. Weight in a distant band can pull a mark far out, and the centre too.", "The shares of the highest filled and the lowest empty state are means over any states that are degenerate with them. Those within 0.3 eV can differ, since a flatter band nearby can outweigh that state.", "In reality the 5f states of Th are much changed by spin–orbit coupling and by correlation, which are left out, so their figures are only a rough guide.", "The rest of the states lies in shells that aren't named, such as most elements' outer s, or in no orbital, as between the atoms. Most metals' empty p shells aren't projected on, so their neighbours' counts and shares take in part of that weight.", "The empty d shell of Ba is projected on for the shares, and not for the counts.", "The d shells of Ba and Th are wide enough to take in part of the neighbours' states, so their weight in the filled states can be too high.", "The f shell of Th is empty in the free atom, so its count is mixed in from other states, and its weight in the filled states depends much on the projection.", "r²SCAN puts the empty f levels of Th too low, so their share of the lowest empty states can be too high.", "These states are calculated without spin–orbit coupling, which would split Ba 5p, Th 5f and Th 6d.", "The remaining notes are on the crystal's structure and ground state.", "The gap in r²SCAN+rVV10 is typically 20 to 30% too narrow, by our tests."], "values": {"filled_shells": {"Ba 5p": {"electrons_per_atom": 6.0, "centre_eV": -11.78, "lower_mark_eV": -12.6, "upper_mark_eV": -10.5}, "Th 6d": {"electrons_per_atom": 2.2, "centre_eV": null, "lower_mark_eV": null, "upper_mark_eV": -1.1}, "Th 5f": {"electrons_per_atom": 0.6, "centre_eV": -1.27, "lower_mark_eV": -4.5, "upper_mark_eV": -0.4}, "S 3p": {"electrons_per_atom": 4.9, "centre_eV": -1.61, "lower_mark_eV": -3.0, "upper_mark_eV": -0.5}}, "shares_within_0.3_eV_of_the_valence_band_top_percent": {"S 3p": 86, "Th 5f": 6, "Th 6d": 3, "Ba 5d": 2, "the rest": 3}, "shares_within_0.3_eV_of_the_conduction_band_bottom_percent": {"Th 6d": 39, "Ba 5d": 30, "Th 5f": 16, "S 3p": 8, "the rest": 7}, "shares_of_the_highest_filled_state_percent": {"S 3p": 86, "Th 5f": 7, "Th 6d": 4, "Ba 5d": 1, "the rest": 2}, "shares_of_the_lowest_empty_state_percent": {"Ba 5d": 43, "Th 6d": 36, "S 3p": 8, "Th 5f": 4, "the rest": 8}}, "structure": {"cell": {"a": 7.66, "b": 4.325, "c": 16.379}, "sites": [["Ba", "4c", 0.1372, 0.25, 0.2021], ["Th", "4c", 0.2629, 0.25, 0.9561], ["S", "4c", 0.0143, 0.25, 0.4074], ["S", "4c", 0.1639, 0.25, 0.7961], ["S", "4c", 0.3704, 0.25, 0.549]], "relaxed_in": "r²SCAN+rVV10", "starting_structure": "a calculated one from the Alexandria database"}, "ground_state": {"method": "r²SCAN+rVV10", "program": "our DFT code", "energy_above_hull_meV_per_atom": 25, "magnetic_order": "none"}, "notes_on_the_results": {"notes": ["Part of Th 6d lies far down, among the s bands, which pull its lower mark down to −11.4 eV, and can pull its centre too, which comes out at −3.52 eV, so neither is given as a value.", "The highest energy at which Ba 5p holds most of the states is −11.49 eV, with no empty range between that and the next filled states."]}, "run_times": {"this_property": ["Our DFT code, r²SCAN+rVV10 single point with density of states, 2 runs (20 atoms, 72 k-points, 416-point k-mesh for the density of states): 63 to 76 s each on 16 vCPUs (Intel Xeon).", "Of these, the runs added for the analysis of the shells (methods run: r²SCAN+rVV10) used 17 vCPU-minutes.", "Of these, the runs added for the analysis of the band edges (methods run: r²SCAN+rVV10) used 20 vCPU-minutes.", "A calculation may also rest on runs that weren't added for it."]}}